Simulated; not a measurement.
{"formula": "Sm(SeO3)Cl", "space_group": "Pnma", "property": "point defect", "of": {"defect": "N on O's site", "site": ["O", "8d", 0.143, 0.5754, 0.0688]}, "method": {"name": "r²SCAN supercell at one k-point, searched from several starting structures in PBEsol, relaxed in VASP, given its energies by single points in our DFT code, corrected for its size, and set against HSE06's band edges", "program": "VASP 6.6.1 for the supercells' structures, with our DFT code for their energies, our DFT code for the band edges and the permittivity, and pydefect 0.10.1 for the correction", "known_error": "Twenty-four acceptors' levels were 0.26 eV from measured ones on average, and mostly too deep; formation energies were 0.5 eV off for Schottky and Frenkel pairs, nearly all in halides, and a like calculation of neutral oxygen vacancies was 0.8 eV off. All those tests but the oxygen vacancies' had VASP's energies for the supercells, and not our DFT code's. The cells weren't relaxed again in our DFT code, which would usually change the energies only slightly. A capture's relaxation and emission peak are more sensitive to that."}, "notes": ["Aligned by the mean electrostatic potential, HSE06's valence-band top lies 0.59 eV below r²SCAN's, and its conduction-band bottom 0.44 eV above r²SCAN's, whose gap is 5.01 eV with the supercell's settings. The 4f electrons of Sm are held in the core, so any band edge, level or trapping that they would bring is left out. Unless it is said below, a deep level stays put while those edges move, so its depth changes by that edge's shift.", "The remaining notes are on the crystal's structure and ground state.", "Sm is calculated as trivalent, with its 4f electrons held in the core, so their moment and levels are left out. Its PAW file is pslibrary's, regenerated with an added f projector that was set by agreement with VASP.", "Sm's empty 4f level may really lie below the conduction band, and narrow the gap.", "The gap in r²SCAN is usually too narrow, unless a real 4f level lies inside it."], "caution": "Some of these results are doubtful; see the notes after them.", "values": {"host_band_gap_eV": 6.04, "stable_charges": null, "transition_levels": [{"charges": "+3/+2", "above_valence_band_eV": null, "below_conduction_band_eV": null}, {"charges": "+2/+1", "above_valence_band_eV": null, "below_conduction_band_eV": null}, {"charges": "+1/0", "above_valence_band_eV": null, "below_conduction_band_eV": null}, {"charges": "0/-1", "above_valence_band_eV": 2.29, "below_conduction_band_eV": 3.75}], "formation_energy_with_fermi_level_at_valence_band_top_eV": {"+3": null, "+2": null, "+1": null, "0": 4.44, "-1": 6.73}, "formation_energy_with_fermi_level_in_mid_gap_eV": 3.71, "growth_for_these_energies": {"chemical_potentials_from_elements_at_0_K_eV": {"N": -1.03, "O": -1.45}, "in_equilibrium_with": ["N₂ gas at 1000 K and 1 bar", "elemental Se", "solid Sm₃O₂(SeO₃)₂Cl from OQMD", "solid Sm₂O(SeO₃)₂ from OQMD"]}, "unpaired_electrons": {"+3": null, "+2": null, "+1": 0, "0": 1, "-1": 0}, "capture_of_a_carrier": {"charge_before": 0, "captures": "electron", "zero_phonon_line_eV": 3.75, "relaxation_energy_eV": 1.13, "mean_phonon_energy_meV": 49, "huang_rhys_factor": null, "classical_barrier_to_nonradiative_capture_eV": null, "emission_peak_if_radiative_eV": 2.62, "emission_width_at_300_K_eV": 0.64}}, "structure": {"cell": {"a": 7.38, "b": 7.104, "c": 8.974}, "sites": [["Sm", "4c", 0.1087, 0.25, 0.0382], ["Se", "4c", 0.213, 0.25, 0.6308], ["Cl", "4c", 0.4438, 0.25, 0.1823], ["O", "4c", 0.2519, 0.25, 0.8145], ["O", "8d", 0.143, 0.5754, 0.0688]], "relaxed_in": "r²SCAN", "starting_structure": "a calculated one from the Materials Project"}, "ground_state": {"method": "r²SCAN", "program": "our DFT code", "energy_above_hull_meV_per_atom": 0, "magnetic_order_without_4f_moments": "none"}, "notes_on_the_results": {"notes": ["Charges from +3 to −1 were calculated, in a supercell of 48 atoms whose images lie 10.2 Å apart. There, at one mean-value k-point, away from Γ, VASP relaxed 17 defect structures with PBEsol, and then, with r²SCAN, the best at each charge that the defect held. A relaxation stops, often at its first step in the second functional, once it is predicted to gain under 4 meV more in the first or 8 meV in the second, and that gain is counted. One that runs out of steps may have up to 50 meV left. The size correction (after Kumagai and Oba) uses a static permittivity of 7.7 to 9.0 by axis. Of two sites it is on the one that is lowest at a charge of −1, by 0.05 eV in PBEsol. Its other charges were started only there, and on another site its levels may differ.", "The formation energies and levels are from single points in our DFT code with r²SCAN, at the same k-point, on the structures that VASP relaxed: the perfect cell's and the defect's at charges of +3, +2, +1, 0 and −1. The elements' energies are our DFT code's too, as the chemical potentials are. The structures, the spins, the orbitals that decide which states count and the relaxation that follows a capture are VASP's. So are r²SCAN's own gap and band edges above, and the energy by which the perfect crystal traps a carrier, which therefore compares only roughly with the energies here. Our DFT code holds the 4f electrons of Sm in the core too, with an f projector that was set by agreement with VASP.", "At a charge of −1, it has 1 Se at 1.70 Å and 2 Sm at 2.26 to 2.37 Å, where O had 1 Se at 1.73 Å and 2 Sm at 2.34 to 2.43 Å. At a charge of 0, with one unpaired electron and 81% of the atoms' spin on one N, it has 1 Se at 1.77 Å and 2 Sm at 2.42 to 2.57 Å, where O had 1 Se at 1.73 Å and 2 Sm at 2.34 to 2.43 Å. At a charge of +2, with one unpaired electron and 91% of the atoms' spin on one N and one O, it has 1 O at 1.31 Å, where O had 1 Se at 1.73 Å and 2 Sm at 2.34 to 2.43 Å (of which 2 Sm are now 2.62 to 3.39 Å away and 1 Se is now 2.00 Å away), and lies 0.9 Å off the site, and one O atom has moved 1.5 Å towards the defect's site. At a charge of +3, it has 1 O at 1.21 Å, where O had 1 Se at 1.73 Å and 2 Sm at 2.34 to 2.43 Å (of which 2 Sm are now 3.43 to 3.51 Å away and 1 Se is now 2.15 Å away), and lies 1.5 Å off the site, and one Se atom has moved 1.5 Å away from the defect's site.", "At a charge of +1 it or the atoms near it can rearrange, but the best such structure that was found misses being stable by 0.51 eV where it comes nearest: it has 1 O at 1.58 Å, 1 Se at 1.77 Å and 1 Sm at 2.46 Å, where O had 1 Se at 1.73 Å and 2 Sm at 2.34 to 2.43 Å (of which 1 Sm is now 2.57 Å away), and lies 0.3 Å off the site, and one O atom has moved 0.7 Å towards the defect's site.", "By these energies the crystal can't form from Cl₂ and O₂ at 1000 K and 1 bar (−1.20 eV for Cl and −1.10 eV for O), so the growth that needs the least of those gases is taken, whether or not it is the best. The competing phases have Sm only as trivalent, so a real phase with another valence could raise the defect's least cost.", "At a charge of 0 the defect can capture an electron from the conduction-band bottom, which frees 3.75 eV. The atoms then move, by 3.4 amu^½ Å in mass-weighted distance, and give 1.13 eV to phonons, so the emission peaks at 2.62 eV. Of that relaxation, 0.38 eV is the correction for the cell's size, mostly for the ions' polarisation beyond it. The motion and its forces are only those within the cell. By the forces that set off that motion, the phonons' mean energy is 49 meV. That makes the band 0.55 eV wide at half its height in the cold, and 0.64 eV at 300 K. The classical barrier to capture and the Huang–Rhys factor are too sensitive to the small forces that were left on the initial structure to be given. Any error in HSE06's gap passes into these energies. Stiff modes rule the phonons' mean energy, so a Huang–Rhys factor made from it would be a lower bound. The electron is taken from its band's edge, though by this method it first traps itself in this crystal, by 1.70 eV, which would lower the zero-phonon line by as much. In our tests in GaN, this method's emission peaks were 0.15 to 0.9 eV too low.", "Where this defect's charge is +3 or +2, an atom has left its site, or a carrier lies some way off, so the defect has no clear centre. The size correction's point charge is then put at whichever of several places, among the defect's parts, makes the correction largest. One point charge describes so extended a defect only roughly, so those energies and their levels are less sure.", "The closed shell at a charge of +1 came out unstable beside a stable open one, from whose structure it wasn't started. So a lower form or spin of it may have been missed, and its energy and levels aren't settled.", "These numbers aren't settled, and are only for information. With the Fermi level at the valence-band top, the formation energy came out at 3.75 eV at a charge of +1.", "The size correction reaches 1.9 eV, so the energy at a charge of +3 is less sure. By this method, the last hole at a charge of +3 is bound hardly more deeply, if at all, than one that traps itself in the perfect crystal, which gains 0.77 eV with its self-interaction avoided. So it may belong or pass to the host, and that charge may not be stable. Only the nearest neighbours are listed, so longer bonds may be left out. HSE06 often makes so wide a gap too narrow, by a few tenths of an eV or, in the widest, by over 2 eV, so levels may lie further from one edge or both than is given, and one just inside the true gap may be missed. The edges' error also passes into the formation energies of charged states, and of those with a shallow or localised carrier.", "At one or more charges, the potentials at the distant atoms, on which the correction for the supercell's size is aligned, disagree among themselves. So that correction is unusually uncertain there, and the values that it's likeliest to spoil aren't given.", "With two or more holes, this defect may have a lower structure than the search found, since the atoms around it can then bond or move in more ways than were tried. So the values that this is likeliest to change aren't given, and the others are for the structures that were found."]}, "run_times": {"this_property": ["Our DFT code, r²SCAN single point (24 atoms, 24 k-points): 25 s on 4 vCPUs (Intel Xeon).", "Our DFT code, HSE06 single point with band energies (24 atoms, 3×3×3 k-mesh, bands at 3 k-points): 4.9 min on 16 vCPUs (Intel Xeon).", "Our DFT code, r²SCAN single point with band energies (24 atoms, 54 k-points, bands at 4 k-points): 47 s on 4 vCPUs (Intel Xeon).", "Our DFT code, r²SCAN DFPT Γ-point phonons, permittivity and Born charges with their ground state (24 atoms, 24 k-points, 32-point k-mesh for the field's response in a reduced basis): 9.6 min on 16 vCPUs (AMD EPYC).", "pydefect, finite-size charge corrections, 20 runs: 2 to 4 s each on 4 vCPUs (AMD EPYC), summing to 52 s.", "Our DFT code, r²SCAN single point, 6 runs (48 atoms, 1 k-point): from 6 s to 23 s (spin-polarised) on 16 vCPUs (Intel Xeon), summing to 83 s.", "Its runs, timed or not, include those on the perfect crystal, and any on an element, but not those behind its hull of competing phases."]}}